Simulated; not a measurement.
{"formula": "Rb2TeOF4", "space_group": "Cmcm", "property": "relaxed structure and formation energy", "method": {"name": "r²SCAN", "program": "dft", "known_error": "On oxides and halides in our tests, it missed measured formation enthalpies by 0.07 eV per atom and volumes by 1% on average. Its competing phases and elements may have used any of our builds. Put on one zero, their energies agreed within 0.13 meV per atom in nine of ten, but about one magnetic run in fifty ended in another state."}, "notes": ["The values with spin–orbit coupling rest on a further run, with no atom moved. All the others leave it out.", "The hull is built from a list of measured and predicted phases of these elements, in the same method. Most of those were relaxed by a learned potential and then loosely by DFT, which in a few left the potential's cell as it was.", "A label such as Rb1 counts that element's sites, in the structure's order.", "The formation energy is relative to bcc Rb, trigonal Te, O₂ molecules and F₂ molecules.", "Our list of phases has no other structure of this formula, so none was compared.", "The gap of a halide in r²SCAN is typically 25 to 35% too narrow, by our tests."], "structure": {"cell": {"a": 6.435, "b": 13.847, "c": 6.902}, "sites": [["Rb", "4c", 0, 0.0578, 0.25], ["Rb", "4c", 0, 0.7428, 0.25], ["Te", "4c", 0, 0.3932, 0.25], ["O", "4c", 0, 0.2636, 0.25], ["F", "16h", 0.2335, 0.3896, 0.042]], "relaxed_in": "r²SCAN", "before_relaxation": {"source": "a calculated one, made by putting other elements into a structure from the Materials Project or the Crystallography Open Database and relaxing it with the learned potential PET-OMat", "space_group": "Cmcm", "cell": {"a": 6.638, "b": 14.743, "c": 6.933}, "sites": [["Rb", "4c", 0, 0.0691, 0.25], ["Rb", "4c", 0, 0.7465, 0.25], ["Te", "4c", 0, 0.3884, 0.25], ["O", "4c", 0, 0.2651, 0.25], ["F", "16h", 0.2289, 0.3876, 0.0388]]}}, "values": {"formation_energy_eV_per_atom": -2.451, "energy_above_hull_meV_per_atom": 0, "cohesive_energy_eV_per_atom": 3.72, "band_gap_eV": 5.6, "gap_is_direct": false, "least_direct_gap_eV": 5.62, "density_g_per_cm3": 4.22, "volume_Å3_per_atom": 19.22, "magnetic_order": "none", "formation_energy_with_spin_orbit_eV_per_atom": -2.443, "band_gap_with_spin_orbit_eV": 5.53, "least_direct_gap_with_spin_orbit_eV": 5.55, "dimensions_of_bonding": 3, "is_polar": false, "nearest_neighbours_Å": {"Te–O": 1.79, "Te–F": 2.08, "Rb–F": 2.74}, "neighbours": {"Rb1": "8 F (4 at 2.74 and 4 at 3.23 Å) and 1 O at 2.85 Å", "Rb2": "8 F (4 at 3.02 and 4 at 3.11 Å) and 4 O (2 at 3.23 and 2 at 3.45 Å) [distorted RbF₈O₄ cuboctahedron]", "Te": "1 O at 1.79 Å and 4 F at 2.08 Å", "O": "1 Te at 1.79 Å and 5 Rb (1 at 2.85, 2 at 3.23 and 2 at 3.45 Å)", "F": "1 Te at 2.08 Å and 4 Rb at 2.74 to 3.23 Å"}, "shortest_distances_of_other_pairs_Å": {"Rb–Rb": 3.8, "Rb–Te": 3.83}, "lowest_mixture_of_other_formulas": [{"formula": "RbTeOF3", "space_group": "P4_2/n", "share_of_atoms": 0.75, "formation_energy_eV_per_atom": -2.288, "structure_is_by_analogy": true}, {"formula": "RbF", "space_group": "Fm-3m", "share_of_atoms": 0.25, "formation_energy_eV_per_atom": -2.87, "structure_is_from": "the Materials Project"}], "energy_above_that_mixture_meV_per_atom": -17}, "notes_on_the_results": {"notes": ["DFT reaches this structure both by itself and after a learned potential has taken the relaxation's first steps. No distortion of lower symmetry was looked for, except any that an order of spins or orbitals brings, so the crystal may be unstable against one.", "The strongest bonds, judged by their lengths, form a three-dimensional network, which would be layers without the Rb–F bonds of 3.23 Å or more.", "The relaxed crystal is itself among the listed phases, one built by analogy with a form of Cs₂TeOF₄.", "No moments survive from a start with parallel spins.", "The band gap is indirect, from a point near k = (0.47, 0, 0) to a point near k = (0, 1, 0.24). The least direct gap lies at a point near k = (0, 1, 0.2). Here k is in the reciprocal axes of the conventional cell."]}, "run_times": {"relaxation_and_ground_state": ["The learned potential PET-MAD, first guess at the structure, which DFT may not use (16 atoms): 11 s on 4 vCPUs (Intel Xeon).", "r²SCAN single point, 4 runs (16 atoms): from 9 s (3×3×3 k-mesh) to 25 s (144 k-points) on 4 vCPUs, summing to 63 s.", "r²SCAN relaxation, 3 runs (16 atoms): from 12 s (3×3×3 k-mesh, 2 steps) to 20 s (36 k-points, 6 steps) on 4 vCPUs, summing to 50 s.", "r²SCAN single point with band energies, 2 runs (16 atoms, 36 k-points): 8 s (bands at 63 k-points) and 8 s (bands at 41 k-points) on 16 vCPUs (AMD EPYC).", "r²SCAN single point with band energies (16 atoms, 36 k-points, bands at 7 k-points): 11 s on 4 vCPUs (AMD EPYC).", "r²SCAN+SOC single point with band energies (16 atoms, 3×3×3 k-mesh, bands at 12 k-points): 8 s on 16 vCPUs (AMD EPYC).", "Together these used 15 vCPU-minutes."]}}